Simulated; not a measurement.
{"formula": "Ba2CaUO6", "space_group": "C2/m", "property": "point defect", "of": {"defect": "Tb on Ca's site"}, "method": {"name": "r²SCAN supercell at one k-point, searched from several starting structures in PBEsol, corrected for its size, and set against HSE06's band edges, with the 4f electrons of Tb held in the core, as many as Tb³⁺ has", "program": "VASP 6.6.1, with our DFT code for the band edges and the permittivity, and pydefect 0.10.1 for the correction", "known_error": "This sort of defect wasn't checked systematically, but donors' levels deeper than 0.1 eV were 0.4 eV from measured ones on average, and anion vacancies' 0.6 eV; any level at which the 4f shell of Tb gains or loses an electron is missing, and so is any charge that needs one; formation energies were 0.5 eV off for Schottky and Frenkel pairs, nearly all in halides, and a like calculation of neutral oxygen vacancies was 0.8 eV off."}, "notes": ["Charges from +1 to −1 were calculated, in a supercell of 60 atoms whose images lie 10.6 Å apart. There, at one mean-value k-point, away from Γ, VASP relaxed twelve defect structures with PBEsol, and then, with r²SCAN, the best at each charge that the defect held. A relaxation stops, often at its first step in the second functional, once it is predicted to gain under 4 meV more in the first or 8 meV in the second, and that gain is counted. One that runs out of steps may have up to 50 meV left. The size correction (after Kumagai and Oba) uses a static permittivity of 14.0 to 19.5 by axis.", "The band edges are HSE06's, by our DFT code, 4.1 eV apart. Aligned by the mean electrostatic potential, HSE06's valence-band top lies 0.77 eV below r²SCAN's, and its conduction-band bottom 0.90 eV above r²SCAN's, whose gap is 2.44 eV with the supercell's settings. These values leave out spin–orbit coupling, which narrows the ground state's gap by 0.29 eV. Unless it is said below, a deep level stays put while those edges move, so its depth changes by that edge's shift.", "Each charge's spin was chosen at a k-point that splits degenerate levels, and in PBEsol unless another came close there, so a higher one may be the true one. Only the nearest neighbours are listed, so longer bonds may be left out.", "The remaining notes are on the crystal's structure and ground state.", "Where empty 5f levels set the gap, that in r²SCAN can be far narrower than a hybrid functional's, and we haven't tested it against measurement.", "With spin–orbit coupling a gap in r²SCAN is usually too narrow, so it needn't be nearer the real one than the gap without."], "caution": "Some of these results are doubtful; see the notes after them.", "values": {"stable_charges": null, "transition_levels": null, "formation_energy_with_fermi_level_at_valence_band_top_eV": null, "formation_energy_with_fermi_level_in_mid_gap_eV": null}, "structure": {"cell": {"a": 10.617, "b": 6.117, "c": 6.193, "beta": 125.52}, "sites": [["Ba", "4i", 0.2502, 0, 0.7431], ["Ca", "2a", 0, 0, 0], ["U", "2d", 0, 0.5, 0.5], ["O", "4i", 0.2652, 0, 0.1902], ["O", "8j", 0.0413, 0.2621, 0.3063]], "relaxed_in": "r²SCAN", "starting_structure": "a calculated one from the Alexandria database"}, "ground_state": {"method": "r²SCAN", "program": "our DFT code", "energy_above_hull_meV_per_atom": 0, "magnetic_order": "none"}, "notes_on_the_results": {"notes": ["The defect's levels aren't settled, since at a charge of 0 a run didn't finish or didn't settle.", "The study goes on without counting those runs of the defect, so none of the numbers below is settled. As the Fermi level rises through the gap, the defect's charge goes from +1 to 0, then −1. (+1/0) lies 3.06 eV above the valence-band top and 1.05 eV below the conduction-band bottom. (0/−1) lies 3.08 eV above the valence-band top and 1.03 eV below the conduction-band bottom. A missing state could only deepen the donor level.", "At a charge of +1, it has 6 O at 2.26 Å, where Ca had 6 O at 2.33 Å. At a charge of 0, with one unpaired electron and 84% of the atoms' spin on six U, it has 6 O at 2.26 Å, where Ca had 6 O at 2.33 Å. At a charge of −1, with two unpaired electrons and 84% of the atoms' spin on six U, it has 6 O at 2.25 Å, where Ca had 6 O at 2.33 Å.", "Formation energy, not settled: −0.80 eV with the Fermi level in mid-gap (−2.86 eV at the valence-band top and −0.83 eV at the conduction-band bottom), under the conditions of growth that favour the defect most, with chemical potentials, counted from the elements at 0 K, of −6.87 eV for Tb and −5.10 eV for Ca, in equilibrium with solid Ba₂TbUO₆ from OQMD. Where the energy is below zero, the defect would form until it had moved the Fermi level. The competing phases have Tb only as trivalent, so a real phase with another valence could raise the defect's least cost.", "At a charge of 0 the defect can capture a hole from the valence-band top, which frees 3.06 eV. Its luminescence isn't settled, since its levels aren't, so these numbers are only for information. The atoms then move, by 0.4 amu^½ Å in mass-weighted distance, and give 0.32 eV to phonons, so the emission peaks at 2.74 eV. Of that relaxation, 0.26 eV is the correction for the cell's size, mostly for the ions' polarisation beyond it. The motion and its forces are only those within the cell. They relax too little within the cell for the phonons' energy to be told from noise, but by a classical estimate the band is 0.30 eV wide at half its height at 300 K. As it came, that energy is 86 meV, for a Huang–Rhys factor of 3.8, which is only for information. The two states' parabolas cross 5.8 eV up, which is the classical barrier to capture without light. Any error in HSE06's gap passes into these energies.", "At a charge of 0 at least one starting structure didn't settle, or rearranged the whole cell, and is left out. The 4f electrons of Tb are held in the core, so any band edge, level or trapping that they would bring is left out. Much of the conduction-band bottom lies on U, whose 5f levels r²SCAN misplaces, so the defect's levels are less sure than usual.", "Another form of this crystal is 1 meV per atom lower, so this one may be unstable to a distortion that this supercell can't hold."]}, "run_times": {"this_property": ["Our DFT code, r²SCAN single point (10 atoms, 60 k-points): 7 s on 4 vCPUs (Intel Xeon).", "Our DFT code, HSE06 single point with band energies (10 atoms, 60 k-points, bands at 7 k-points): 62 s on 16 vCPUs (Intel Xeon).", "Our DFT code, r²SCAN single point with band energies (10 atoms, 5×5×5 k-mesh, bands at 4 k-points): 13 s on 4 vCPUs (Intel Xeon).", "Our DFT code, r²SCAN DFPT Γ-point phonons, permittivity and Born charges with their ground state (10 atoms, 108 k-points, 288-point k-mesh for the field's response in a reduced basis, 768-point k-mesh for the sum of the electric susceptibility): 11 min on 16 vCPUs (Intel Xeon).", "pydefect, finite-size charge corrections, 14 runs: 2 to 3 s each on 4 vCPUs (AMD EPYC), summing to 33 s.", "Its runs, timed or not, include those on the perfect crystal, and any on an element, but not those behind its hull of competing phases."]}}